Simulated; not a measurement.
{"formula": "PdS2O7", "space_group": "P2_1/c", "property": "band gap and magnetic moments under pressure", "method": {"name": "r²SCAN, from cells of slightly less and more volume with the shape and atoms relaxed, at 0 K", "program": "dft", "known_error": "In our tests of r²SCAN on nine mostly stiff crystals without moments, the gap's dE/d ln V was on average 1.0 eV from the measured one and its dE/dP 7 meV per GPa, though a soft crystal's error per GPa can be many times that, and those tests say nothing of a magnet's slopes."}, "notes": ["The remaining notes are on the crystal's structure and ground state.", "r²SCAN can choose the wrong magnetic order, or give one to a crystal that really has none."], "caution": "Some of these results are doubtful; see the notes after them.", "structure": {"cell": {"a": 5.075, "b": 12.904, "c": 9.429, "beta": 121.2}, "sites": [["Pd", "4e", 0.1268, 0.1505, 0.3309], ["S", "4e", 0.2795, 0.6885, 0.5836], ["S", "4e", 0.3704, 0.0226, 0.6953], ["O", "4e", 0.0061, 0.1818, 0.0747], ["O", "4e", 0.1948, 0.5167, 0.2664], ["O", "4e", 0.22, 0.1091, 0.5829], ["O", "4e", 0.2516, 0.7484, 0.7057], ["O", "4e", 0.3167, 0.5676, 0.6465], ["O", "4e", 0.4461, 0.2112, 0.922], ["O", "4e", 0.4808, 0.5566, 0.1303]], "relaxed_in": "r²SCAN", "starting_structure": "a calculated one from the Materials Project"}, "values": {"gap_slope_with_pressure_meV_per_GPa": 0.6, "gap_slope_with_log_volume_eV": -0.02, "least_direct_gap_slope_with_log_volume_eV": -0.08, "log_moment_slope_with_log_volume": 0.02, "hydrostatic_bulk_modulus_GPa": 29.9}, "ground_state": {"method": "r²SCAN", "program": "dft", "energy_above_hull_meV_per_atom": 0, "band_gap_eV": 1.99, "magnetic_order": "antiferromagnetic"}, "notes_on_the_results": {"notes": ["With 2% less and more volume (steps of 0.02 in ln V), and the shape and atoms relaxed, in the same magnetic order, the pressure changes by +0.63 and −0.57 GPa, which is a bulk modulus of 29.9 GPa. Each 1% of volume changes a by 0.38%, b by 0.27% and c by 0.43%, and the angles too.", "The r²SCAN gap changes by 0 meV when squeezed and by −1 meV when stretched, so dE/d ln V is −0.02 eV and dE/dP is 0.6 meV per GPa.", "The least direct gap changes by 0 meV when squeezed and by −3 meV when stretched, so its dE/d ln V is −0.08 eV and its dE/dP is 2.8 meV per GPa. The two sides differ, so that slope is rough.", "The integral of the spin density's size, which is 0.20 μB per atom, changes by −0.04% when squeezed and by +0.03% when stretched, so d ln m/d ln V is 0.02.", "A slope of under 1 eV in the volume is within the method's error, so even its sign is unsure.", "The remaining notes are on the crystal's structure and ground state.", "Without a U, the gap in r²SCAN of a compound with moments on an open d shell can be several times too narrow."]}, "run_times": {"this_property": ["r²SCAN relaxation in a fixed cell, 7 runs (40 atoms, 80 k-points, spin-polarised): from 2.1 min (2 steps) to 5.6 min (8 steps) on 16 vCPUs (AMD EPYC), summing to 30 min.", "r²SCAN single point with band energies, 3 runs (40 atoms, 80 k-points, bands at 34 k-points, spin-polarised): 96 to 98 s each on 16 vCPUs (AMD EPYC), summing to 4.8 min.", "Together these used 9.3 vCPU-hours."]}}